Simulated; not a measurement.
{"material": "Cu(111) on Y₂O₃(110) (bixbyite structure)", "family": "metal films on oxides and halides", "design": {"metal": "Cu(111)", "substrate": "Y2O3(110)"}, "interface": "Cu(111) on Y₂O₃(110) (bixbyite structure)", "metal_structure": "fcc", "model": "A clean film on a clean face, at 0 K. It is strained to a common cell with at least six of its atoms to a layer, and never to a smaller one or a multiple of that, even where the two lattices match, so it usually meets the face at many different sites. The work of adhesion is the work to part them, or twice the metal's surface energy if that is less. The contact angle follows from it by the Young–Dupré equation.", "method": "r²SCAN+rVV10 with PAW at 450 eV, in the DFT code. The learned potential PET-MAD searched for the face's reconstruction and the film's placing, and DFT relaxed the lowest that it found, with the ceramic's lower half held and the film's outer layers rigid. There is no dipole correction. Each material's crystal and surface energy, and an insulator's band edges, were calculated once beforehand, and aren't among this design's timed runs.", "check_against_measurements": {"summary": "The work of adhesion was compared with published wetting, mostly read at second hand (Harding 1970, Ogino 1973, Li 1992, Gladkikh 2015, and others). Nearly all is of liquid drops, whose works were divided by 0.78, the median ratio of the liquids' measured tensions to the calculated surface energies. On 46 pairs, changes were 0.73 J/m² off, against 0.84 for predicting none, but changes of substrate alone were no better than predicting none, and Fe, Co and Ni on silica came out about 1 J/m² too low. So the least change is supported only for a change of metal. A single contact angle, fitted to all pairs, does better, at 0.60. Pairs that reacted in the laboratory were left out, though some are allowed here, such as Ti on MgO. The angle was not scored, and the height and the barrier are unchecked. Three pairs that were found later, on Y₂O₃ and BaTiO₃, were missed by 0.4 to 0.6 J/m², and leave those figures nearly as they are. Only 16 of the listed crystals were compared, so the rest are unchecked, as are films of Sb, Bi and compounds.", "properties": {"work of adhesion": {"bar": "missed, with an error in a change of 0.73 J/m² where at most 0.45 was allowed, and 73% of signs right where 80% were needed", "least_change_taken_as_resolved": "0.8 J/m²"}}, "failed": {"a work of adhesion's change between two substrates": "an error in a change of 0.68 J/m², against a bar of 0.45 and 0.60 for predicting no change"}}, "warnings": ["To fit the cell, the film is strained by over 7% in one direction, far more than a thick film would hold. The work to part is that strained film's, while the metal's surface energy, which sets the contact angle and caps the work of adhesion, is the unstrained one."], "work_of_adhesion_J_per_m2": 1.13, "work_to_part_J_per_m2": 1.13, "work_to_part_before_sides_relax_J_per_m2": 1.56, "work_to_part_by_PET_MAD_J_per_m2": 0.86, "given_back_as_sides_relax_J_per_m2": {"film": 0.29, "ceramic": 0.15}, "contact_angle_degrees": 113, "metal_surface_energy_J_per_m2": 1.85, "ceramic_surface_energy_mean_of_both_faces_J_per_m2": 1.51, "first_layer_above_highest_ceramic_atom_angstrom": 2.12, "first_layer_to_nearest_ceramic_atom": {"Cu–O": {"least_angstrom": 2.03, "mean_angstrom": 2.79, "film_atoms": 14, "film_atoms_near_the_least": 5, "near_means_within_angstrom": 0.35}, "Cu–Y": {"least_angstrom": 2.7, "mean_angstrom": 3.09, "film_atoms": 14, "film_atoms_near_the_least": 6, "near_means_within_angstrom": 0.35}}, "in_the_top_angstrom_of_a_cell_of_the_bare_face": "6 O and 4 Y", "area_angstrom2": 79.2, "film_principal_strains": [0.0724, -0.0392], "angle_as_laid_between_film_shortest_in_plane_bond_and_face_shortest_repeat_degrees": 14.4, "k_mesh": [3, 3, 1], "electron_barrier_with_HSE06_edges_eV": 2.52, "ceramic_HSE06_gap_on_its_mesh_eV": 5.69, "barrier_range_over_the_middle_atoms_eV": 0.33, "barrier_definition": "The bulk's HSE06 conduction edge, lined up on the electrostatic potential at the slab's middle atoms, less the slab's r²SCAN+rVV10 Fermi level. The range is the span of those atoms' line-ups. That span is between single sites of a thin, relaxed slab, and isn't the mean's error. In 173 test designs the innermost atoms alone moved the mean by at most about 0.25 eV.", "bulk_HSE06_and_r2SCAN_edges_seconds_on_16_CPUs": 275, "structure_relaxed_by_PET_MAD": {"cell_angstrom": [[-3.055, 8.641, 0.0], [-9.165, 0.0, 0.0], [0.0, 0.0, 32.883]], "elements": ["O", "Y", "O", "O", "Y", "Y", "O", "O", "Y", "O", "Y", "O", "O", "O", "Y", "Y", "O", "O", "O", "Y", "O", "Y", "O", "O", "Y", "Y", "O", "O", "Y", "O", "Y", "O", "O", "O", "Y", "Y", "O", "O", "O", "Y", "O", "Y", "O", "O", "Y", "Y", "O", "O", "Y", "O", "Y", "O", "O", "O", "Y", "Y", "O", "O", "O", "Y", "O", "Y", "O", "O", "Y", "Y", "O", "O", "Y", "O", "Y", "O", "O", "O", "Y", "Y", "O", "O", "O", "Y", "Cu", "Cu", "Cu", "Cu", "Cu", "Cu", "Cu", "Cu", "Cu", "Cu", "Cu", "Cu", "Cu", "Cu", "Cu", "Cu", "Cu", "Cu", "Cu", "Cu", "Cu", "Cu", "Cu", "Cu", "Cu", "Cu", "Cu", "Cu", "Cu", "Cu", "Cu", "Cu", "Cu", "Cu", "Cu", "Cu", "Cu", "Cu", "Cu", "Cu", "Cu", "Cu", "Cu", "Cu", "Cu", "Cu", "Cu", "Cu", "Cu", "Cu", "Cu", "Cu", "Cu", "Cu", "Cu", "Cu"], "positions_angstrom": [[-3.92, 4.39, 5.5], [-7.374, 8.434, 5.7], [-6.876, 6.312, 5.565], [-9.703, 2.736, 5.732], [-4.6, 6.423, 5.876], [-7.662, 2.129, 5.909], [-5.504, 1.663, 5.784], [-2.401, 6.682, 6.081], [-1.822, 4.477, 6.059], [-5.33, 8.624, 6.123], [-4.784, 3.307, 7.224], [-8.303, 0.817, 7.447], [-8.297, 7.821, 7.514], [-7.094, 3.423, 7.501], [-7.466, 5.655, 7.609], [-1.335, 1.385, 7.526], [-9.658, 5.267, 7.75], [-5.146, 5.54, 7.792], [-2.595, 3.245, 7.749], [-10.524, 7.386, 7.859], [-2.322, 0.101, 9.156], [-7.428, 2.013, 9.287], [-5.114, 2.201, 9.238], [-2.597, 6.333, 9.424], [-4.58, 0.002, 9.524], [-1.542, 4.313, 9.504], [-9.64, 2.306, 9.548], [-7.107, 6.431, 9.734], [-4.792, 6.62, 9.734], [-9.907, 8.563, 9.817], [-1.72, 1.218, 11.097], [-9.642, 5.394, 11.198], [-7.105, 3.055, 11.22], [-2.582, 3.374, 11.29], [-10.891, 7.281, 11.364], [-4.781, 2.96, 11.364], [-5.115, 5.175, 11.445], [-3.914, 0.801, 11.519], [-3.914, 7.835, 11.528], [-7.44, 5.26, 11.606], [-6.967, 0.002, 12.941], [-10.498, 4.18, 13.004], [-0.722, 1.925, 13.009], [-6.835, 6.79, 13.174], [-7.633, 2.158, 13.258], [-4.579, 6.478, 13.236], [-2.331, 6.159, 13.332], [-5.375, 2.391, 13.484], [-4.77, 0.132, 13.493], [-8.313, 4.312, 13.582], [-10.883, 7.698, 14.878], [-5.249, 5.115, 14.969], [-2.188, 3.524, 14.997], [-4.047, 7.776, 15.062], [-1.324, 1.353, 15.096], [-7.45, 5.677, 15.119], [-3.53, 0.931, 15.204], [-8.15, 1.271, 15.301], [-8.692, 7.548, 15.296], [-4.372, 3.081, 15.338], [-8.443, 4.436, 16.745], [-4.406, 6.313, 16.758], [-11.233, 6.478, 16.754], [-5.631, 2.029, 16.928], [-1.518, 4.288, 17.055], [-7.651, 8.621, 17.059], [-6.583, 6.63, 17.079], [-0.957, 2.11, 17.209], [-7.817, 2.294, 17.308], [-3.777, 4.221, 17.355], [-7.829, 5.558, 18.605], [-3.462, 1.163, 18.552], [-4.062, 7.306, 18.753], [-8.734, 7.652, 18.78], [-4.735, 2.925, 18.768], [-10.906, 7.225, 18.802], [-8.229, 0.802, 18.884], [-10.008, 5.123, 19.112], [-6.85, 3.59, 19.013], [-1.369, 0.806, 18.904], [-7.226, 3.526, 21.014], [-9.361, 5.378, 21.155], [-11.711, 4.79, 21.126], [-4.87, 4.248, 21.417], [-8.767, 7.85, 20.9], [-11.224, 7.293, 21.552], [-13.591, 6.72, 20.783], [-6.802, 6.029, 21.37], [-10.86, 9.679, 20.888], [-13.189, 9.118, 21.577], [-6.432, 8.505, 21.268], [-9.734, 2.908, 21.27], [-15.18, 10.964, 21.336], [-8.421, 10.317, 21.396], [-6.09, 2.944, 23.296], [-8.029, 4.707, 23.164], [-10.434, 4.167, 23.264], [-12.812, 3.525, 23.35], [-7.636, 7.279, 23.242], [-9.921, 6.542, 23.337], [-12.445, 5.986, 23.203], [-5.648, 5.388, 23.383], [-9.582, 9.014, 23.099], [-11.933, 8.468, 23.453], [-14.348, 7.785, 23.254], [-11.45, 10.863, 23.156], [-13.918, 10.382, 23.394], [-7.136, 9.694, 23.337], [-4.707, 2.369, 25.327], [-6.671, 4.221, 25.327], [-9.071, 3.604, 25.327], [-11.472, 2.986, 25.327], [-6.234, 6.69, 25.327], [-8.635, 6.073, 25.327], [-11.035, 5.455, 25.327], [-13.436, 4.838, 25.327], [-8.198, 8.542, 25.327], [-10.599, 7.924, 25.327], [-12.999, 7.307, 25.327], [-10.162, 10.393, 25.327], [-12.563, 9.776, 25.327], [-14.963, 9.159, 25.327], [-7.617, 3.192, 27.383], [-9.581, 5.044, 27.383], [-11.981, 4.427, 27.383], [-5.216, 3.81, 27.383], [-9.144, 7.513, 27.383], [-11.544, 6.896, 27.383], [-13.945, 6.278, 27.383], [-7.18, 5.661, 27.383], [-11.108, 9.364, 27.383], [-13.508, 8.747, 27.383], [-6.744, 8.13, 27.383], [-10.017, 2.575, 27.383], [-15.472, 10.599, 27.383], [-8.708, 9.982, 27.383]]}, "structure_relaxed_by_DFT": {"cell_angstrom": [[-3.055, 8.641, 0.0], [-9.165, 0.0, 0.0], [0.0, 0.0, 32.883]], "elements": ["O", "Y", "O", "O", "Y", "Y", "O", "O", "Y", "O", "Y", "O", "O", "O", "Y", "Y", "O", "O", "O", "Y", "O", "Y", "O", "O", "Y", "Y", "O", "O", "Y", "O", "Y", "O", "O", "O", "Y", "Y", "O", "O", "O", "Y", "O", "Y", "O", "O", "Y", "Y", "O", "O", "Y", "O", "Y", "O", "O", "O", "Y", "Y", "O", "O", "O", "Y", "O", "Y", "O", "O", "Y", "Y", "O", "O", "Y", "O", "Y", "O", "O", "O", "Y", "Y", "O", "O", "O", "Y", "Cu", "Cu", "Cu", "Cu", "Cu", "Cu", "Cu", "Cu", "Cu", "Cu", "Cu", "Cu", "Cu", "Cu", "Cu", "Cu", "Cu", "Cu", "Cu", "Cu", "Cu", "Cu", "Cu", "Cu", "Cu", "Cu", "Cu", "Cu", "Cu", "Cu", "Cu", "Cu", "Cu", "Cu", "Cu", "Cu", "Cu", "Cu", "Cu", "Cu", "Cu", "Cu", "Cu", "Cu", "Cu", "Cu", "Cu", "Cu", "Cu", "Cu", "Cu", "Cu", "Cu", "Cu", "Cu", "Cu"], "positions_angstrom": [[-3.92, 4.39, 5.5], [-7.374, 8.434, 5.7], [-6.876, 6.312, 5.565], [-9.703, 2.736, 5.732], [-4.6, 6.423, 5.876], [-7.662, 2.129, 5.909], [-5.504, 1.663, 5.784], [-2.401, 6.682, 6.081], [-1.822, 4.477, 6.059], [-5.33, 8.624, 6.123], [-4.784, 3.307, 7.224], [-8.303, 0.817, 7.447], [-8.297, 7.821, 7.514], [-7.094, 3.423, 7.501], [-7.466, 5.655, 7.609], [-1.335, 1.385, 7.526], [-9.658, 5.267, 7.75], [-5.146, 5.54, 7.792], [-2.595, 3.245, 7.749], [-10.524, 7.386, 7.859], [-2.322, 0.101, 9.156], [-7.428, 2.013, 9.287], [-5.114, 2.201, 9.238], [-2.597, 6.333, 9.424], [-4.58, 0.002, 9.524], [-1.542, 4.313, 9.504], [-9.64, 2.306, 9.548], [-7.107, 6.431, 9.734], [-4.792, 6.62, 9.734], [-9.907, 8.563, 9.817], [-1.72, 1.218, 11.097], [-9.642, 5.394, 11.198], [-7.105, 3.055, 11.22], [-2.582, 3.374, 11.29], [-10.891, 7.281, 11.364], [-4.781, 2.96, 11.364], [-5.115, 5.175, 11.445], [-3.914, 0.801, 11.519], [-3.914, 7.835, 11.528], [-7.44, 5.26, 11.606], [-6.972, 0.004, 12.926], [-10.496, 4.178, 12.995], [-0.721, 1.924, 12.999], [-6.835, 6.793, 13.161], [-7.634, 2.158, 13.254], [-4.58, 6.478, 13.23], [-2.332, 6.156, 13.32], [-5.377, 2.388, 13.474], [-4.778, 0.133, 13.486], [-8.311, 4.311, 13.568], [-10.888, 7.699, 14.859], [-5.249, 5.107, 14.948], [-2.183, 3.517, 14.979], [-4.048, 7.777, 15.046], [-1.322, 1.353, 15.087], [-7.444, 5.681, 15.1], [-3.529, 0.928, 15.181], [-8.154, 1.266, 15.285], [-8.699, 7.546, 15.269], [-4.367, 3.074, 15.327], [-8.439, 4.436, 16.712], [-4.403, 6.306, 16.731], [-11.228, 6.466, 16.714], [-5.64, 2.026, 16.894], [-1.517, 4.279, 17.037], [-7.66, 8.614, 17.03], [-6.582, 6.626, 17.04], [-0.944, 2.109, 17.185], [-7.821, 2.299, 17.29], [-3.777, 4.215, 17.325], [-7.823, 5.557, 18.567], [-3.451, 1.172, 18.466], [-4.06, 7.293, 18.71], [-8.735, 7.644, 18.755], [-4.734, 2.917, 18.731], [-10.906, 7.218, 18.757], [-8.218, 0.792, 18.861], [-9.997, 5.122, 19.06], [-6.859, 3.588, 18.985], [-1.37, 0.788, 18.867], [-7.263, 3.509, 20.975], [-9.391, 5.352, 21.093], [-11.749, 4.77, 21.117], [-4.91, 4.231, 21.355], [-8.782, 7.821, 20.888], [-11.268, 7.267, 21.487], [-13.615, 6.697, 20.785], [-6.823, 6.017, 21.327], [-10.86, 9.666, 20.855], [-13.201, 9.104, 21.514], [-6.445, 8.488, 21.228], [-9.768, 2.891, 21.222], [-15.197, 10.946, 21.298], [-8.431, 10.304, 21.342], [-6.088, 2.944, 23.238], [-8.034, 4.718, 23.117], [-10.441, 4.169, 23.204], [-12.822, 3.535, 23.286], [-7.62, 7.279, 23.199], [-9.918, 6.553, 23.248], [-12.435, 5.993, 23.177], [-5.64, 5.394, 23.312], [-9.576, 9.028, 23.079], [-11.932, 8.478, 23.376], [-14.345, 7.802, 23.21], [-11.456, 10.882, 23.101], [-13.913, 10.38, 23.328], [-7.134, 9.7, 23.275], [-4.696, 2.39, 25.254], [-6.66, 4.242, 25.254], [-9.061, 3.625, 25.254], [-11.461, 3.008, 25.254], [-6.224, 6.711, 25.254], [-8.624, 6.094, 25.254], [-11.025, 5.476, 25.254], [-13.425, 4.859, 25.254], [-8.188, 8.562, 25.254], [-10.588, 7.945, 25.254], [-12.989, 7.328, 25.254], [-10.152, 10.414, 25.254], [-12.552, 9.797, 25.254], [-14.953, 9.18, 25.254], [-7.606, 3.213, 27.31], [-9.57, 5.065, 27.31], [-11.97, 4.448, 27.31], [-5.206, 3.83, 27.31], [-9.134, 7.534, 27.31], [-11.534, 6.916, 27.31], [-13.934, 6.299, 27.31], [-7.17, 5.682, 27.31], [-11.098, 9.385, 27.31], [-13.498, 8.768, 27.31], [-6.733, 8.151, 27.31], [-10.006, 2.596, 27.31], [-15.462, 10.62, 27.31], [-8.697, 10.003, 27.31]]}, "run_times": ["search of a film's placings with PET-MAD (136 atoms): 236 s on 16 vCPUs (AMD EPYC).", "r²SCAN+rVV10 relaxation of a slab, 5 runs (56 to 136 atoms): 46 to 596 s each on 16 vCPUs (AMD EPYC, Intel Xeon).", "r²SCAN+rVV10 levels of a slab (136 atoms): 130 s on 16 vCPUs (AMD EPYC)."]}